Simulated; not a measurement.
{"formula": "BaLaZn10", "space_group": "Pmmm", "property": "plasma frequency and Fermi velocity", "method": {"name": "r²SCAN", "program": "The DFT code and BoltzTraP2 26.3.1", "known_error": "In our tests on 28 metals, its plasma frequencies missed the measured ones by 13% in the median and were mostly too high, most of all in the magnets Fe and FeSn, at 1.7 and 2.6 times the measured."}, "notes": ["BoltzTraP2 interpolated the bands from 2800 irreducible k-points. The sums over the Fermi surface are at 300 K, without spin–orbit coupling. The plasma frequency is Drude's, unscreened. All electrons are taken to have one mean free path λ, which isn't calculated. Correlations that make electrons heavier are left out."], "structure": {"cell": {"a": 4.217, "b": 5.542, "c": 9.609}, "sites": [["Ba", "1a", 0, 0, 0], ["La", "1g", 0, 0.5, 0.5], ["Zn", "1d", 0.5, 0, 0.5], ["Zn", "1f", 0.5, 0.5, 0], ["Zn", "2q", 0, 0, 0.3364], ["Zn", "2r", 0, 0.5, 0.171], ["Zn", "4v", 0.5, 0.2594, 0.2627]], "relaxed_in": "r²SCAN", "starting_structure": "a calculated one from the Alexandria database"}, "values": {"plasma_frequency_eV": 4.37, "rms_fermi_velocity_1e5_m_per_s": 6.34, "resistivity_times_mean_free_path_1e-16_ohm_m2": 17.3, "lowest_plasma_frequency_eV": 3.67, "highest_plasma_frequency_eV": 5.27, "resistivity_times_mean_free_path_along_best_axis_1e-16_ohm_m2": 12.5, "resistivity_times_mean_free_path_along_worst_axis_1e-16_ohm_m2": 22.9}, "ground_state": {"method": "r²SCAN", "program": "dft", "energy_above_hull_meV_per_atom": 39, "magnetic_order": "none"}, "notes_on_the_results": {"notes": ["The plasma frequency is 5.27 eV along a, 4.01 along b and 3.67 along c, with a root mean square of 4.37. On their own k-mesh, these sums have 0.34 states per eV and atom at the Fermi level.", "The resistivity times λ is 12.5 × 10⁻¹⁶ Ω m² along a, 20.0 along b and 22.9 along c, with a harmonic mean of 17.3."]}, "run_times": {"this_property": ["r²SCAN single point with band energies, 14 runs (12 atoms, 210 k-points): from 10 s (bands at 72 k-points) to 24 s (bands at 560 k-points) on 16 vCPUs (AMD EPYC), summing to 4.1 min.", "BoltzTraP2, band interpolation and Boltzmann transport, 5 runs (12 atoms): from 5 s (8 bands, 72 irreducible k-points) to 50 s (10 bands, 2,800 irreducible k-points) on 4 vCPUs (AMD EPYC), summing to 79 s.", "Together these used 71 vCPU-minutes."]}}